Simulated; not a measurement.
{"formula": "MgCoBO4", "space_group": "Pnma", "property": "point defect", "of": {"defect": "N on O's site", "site": ["O", "4c", 0.4173, 0.25, 0.2526]}, "method": {"name": "DD-RSH-CAM supercell at one k-point, with the atoms held where r²SCAN left them after a search in PBEsol, and corrected for its size, with a higher spin's energy counted from its closed shell's by a second code", "program": "VASP 6.6.1, with our DFT code for the band gap and the permittivities, our DFT code for the energy of a higher spin against its closed shell, and pydefect 0.10.1 for the correction", "known_error": "Four deep acceptors' levels were 0.4 to 1.2 eV deeper than measured. None of those checks against measurement had a state whose energy was counted from its closed shell's by a second code, as one is here."}, "notes": ["VASP then ran DD-RSH-CAM on four of the defect's structures and on the perfect cell, with the atoms held. Those are the states that were stable in r²SCAN or might become so, and the hybrid hasn't tested any other charge. The valence-band top is the perfect cell's highest level, moved by r²SCAN's step from its k-point to the true top, and the gap of 7.2 eV is DD-RSH-CAM's by our DFT code. DD-RSH-CAM's share of exact exchange falls from 100% at short range to 23% at long range, which is the inverse of the crystal's electronic permittivity, and is half way between at 0.3 Å. Where a band edge is made of d levels whose shell isn't full, DD-RSH-CAM's gap can be far too wide: by 1 to 3 eV in the monoxides from MnO to NiO (Liu et al., 2020, J. Phys.: Condens. Matter 32, 015502). In our tests it is 0.7 eV too wide in TiO₂, whose shell is empty, and in LiCoO₂, whose cobalt has no moment, it is 6.5 eV where HSE06 gives 4.2.", "The remaining notes are on the crystal's structure and ground state.", "The gap in r²SCAN is typically 20 to 30% too narrow, by our tests."], "caution": "Some of these results are doubtful; see the notes after them.", "structure": {"cell": {"a": 9.837, "b": 5.682, "c": 4.319}, "sites": [["Mg", "4c", 0.2264, 0.25, 0.4898], ["Co", "4a", 0, 0, 0], ["B", "4c", 0.414, 0.25, 0.9151], ["O", "4c", 0.0532, 0.25, 0.7426], ["O", "4c", 0.4173, 0.25, 0.2526], ["O", "8d", 0.1501, 0.5398, 0.2782]], "relaxed_in": "r²SCAN", "starting_structure": "a guess, made by putting other elements into another crystal's structure, and relaxing or resizing it with learned potentials"}, "values": {"host_band_gap_eV": 7.16, "stable_charges": null, "transition_levels": [{"charges": "+1/0", "above_valence_band_eV": null, "below_conduction_band_eV": null}, {"charges": "0/-1", "above_valence_band_eV": 3.69, "below_conduction_band_eV": 3.47}]}, "ground_state": {"method": "r²SCAN", "program": "our DFT code", "energy_above_hull_meV_per_atom": 0, "magnetic_order": "none"}, "notes_on_the_results": {"notes": ["Charges from +1 to −1 were calculated, in a supercell of 112 atoms whose images lie 10.3 Å apart. There, at one mean-value k-point, away from Γ, VASP relaxed ten defect structures with PBEsol, and then, with r²SCAN, the best at each charge that the defect held. A relaxation stops, often at its first step in the second functional, once it is predicted to gain under 4 meV more in the first or 8 meV in the second, and that gain is counted. One that runs out of steps may have up to 50 meV left. The size correction (after Kumagai and Oba) uses a static permittivity of 6.6 to 9.0 by axis. Of three sites it is on the one that is lowest at a charge of −1, by 0.37 and 1.17 eV in PBEsol. Its other charges were started only there, and on another site its levels may differ.", "The study in r²SCAN has these doubts. At a charge of +1, but for the move of the valence-band top to HSE06's, holes are bound hardly more deeply than in the perfect crystal, if at all, and may lie on the host. So that charge isn't counted. Whether a charge more positive than 0 is stable isn't known, since that turns on an energy that this method can't give. The hybrid ran only on its structures, so a level beside a charge of +1 isn't settled here either.", "As the Fermi level rises through the gap, the defect's charge seems to go from +1 to 0, then −1. (+1/0) isn't settled, and came out 2.92 eV above the valence-band top and 4.24 eV below the conduction-band bottom. (0/−1) lies 3.69 eV above the valence-band top and 3.47 eV below the conduction-band bottom.", "At a charge of −1, it has 1 B at 1.46 Å, 2 Co at 1.89 Å and 1 Mg at 2.08 Å, where O had 1 B at 1.46 Å, 2 Co at 1.95 Å and 1 Mg at 2.14 Å. At a charge of 0, with one unpaired electron and 75% of the atoms' spin on one N, it has 1 B at 1.51 Å, 2 Co at 1.83 Å and 1 Mg at 2.28 Å, where O had 1 B at 1.46 Å, 2 Co at 1.95 Å and 1 Mg at 2.14 Å. At a charge of +1, with two unpaired electrons and 57% of the atoms' spin on one Co, it has 1 B at 1.53 Å, 2 Co at 1.83 Å and 1 Mg at 2.25 Å, where O had 1 B at 1.46 Å, 2 Co at 1.95 Å and 1 Mg at 2.14 Å.", "Where a closed shell's last filled and first empty orbitals lay close in energy and were at least partly localised, our DFT code relaxed it in r²SCAN both without spin and as a triplet. For the charge of +1, where they lay 0.07 eV apart, the triplet was then relaxed in VASP too, and there it lies 0.13 eV lower than the closed shell, and so takes its place. So the spin at +1 is unsure in r²SCAN. Our DFT code then ran DD-RSH-CAM on both spins, each held at its own structure in r²SCAN. The higher spin's energy is VASP's for the closed shell plus our DFT code's difference, and its atoms' spins are our DFT code's, by Hirshfeld's partition. In DD-RSH-CAM the triplet at +1 is 2.62 eV lower than the closed shell, and takes its place. No state with opposed spins and no net moment was sought.", "At a charge of +1, DD-RSH-CAM leaves a force of 2.7 eV/Å, net of any in the perfect cell, on an atom, so that state might gain up to some tenths of an eV by relaxing.", "Each charge's spin was chosen at a k-point that splits degenerate levels, and in PBEsol unless another came close there or a triplet was run as above, so a higher one may be the true one. Only the nearest neighbours are listed, so longer bonds may be left out. The host's Co may turn high-spin beside a defect, which wasn't sought, so lower states may have been missed."]}, "run_times": {"this_property": ["Our DFT code, r²SCAN DFPT permittivity and Born charges with their ground state (28 atoms, 60 k-points, further k-points of its own for the field's response): 30 s on 16 vCPUs (Intel Xeon).", "Our DFT code, RPA@r²SCAN dielectric matrix at one q-point with its ground state (28 atoms, 4 k-points, 1,007 empty bands, 150 eV screening cutoff): 44 s on 16 vCPUs (Intel Xeon).", "Our DFT code, DD-RSH-CAM single point (28 atoms, 48 k-points): 2.1 min on 16 vCPUs (Intel Xeon).", "Our DFT code, DD-RSH-CAM's screened stand-in single point with band energies (28 atoms, 48 k-points, bands at 2 k-points): 2.0 min on 16 vCPUs (Intel Xeon).", "Our DFT code, r²SCAN single point (28 atoms, 40 k-points): 10 s on 4 vCPUs (Intel Xeon).", "Our DFT code, HSE06 single point with band energies (28 atoms, 48 k-points, bands at 2 k-points): 2.0 min on 16 vCPUs (Intel Xeon).", "Our DFT code, r²SCAN single point with band energies (28 atoms, 105 k-points, bands at 4 k-points): 15 s on 4 vCPUs (Intel Xeon).", "Our DFT code, r²SCAN DFPT Γ-point phonons, permittivity and Born charges with their ground state (28 atoms, 60 k-points, further k-points of its own for the field's response): 1.7 min on 16 vCPUs (Intel Xeon).", "pydefect, finite-size charge corrections, 22 runs: 2 to 5 s each on 4 vCPUs, summing to 59 s.", "Our DFT code, r²SCAN relaxation of a supercell's atoms, to compare its spins, 2 runs (112 atoms, 1 k-point): 4.1 min (3 steps) and 21 min (spin-polarised, 4 steps) on 4 vCPUs (Intel Xeon).", "Our DFT code, DD-RSH-CAM single point of a supercell, to compare its spins, 2 runs (112 atoms, 1 k-point): 21 min and 30 min (spin-polarised) on 4 vCPUs (Intel Xeon).", "Its runs, timed or not, include those on the perfect crystal, and the semilocal search for the defect's structures."]}}